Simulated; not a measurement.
{"formula": "RbKAuI", "space_group": "R3m", "property": "band gap", "method": {"name": "HSE06, without phonons or spin–orbit coupling, but for the values that name the coupling", "program": "dft", "known_error": "In our tests on 150 semiconductors to which it gave 1 to 4 eV, HSE06 missed the measured gap by 0.3 eV on average, and was up to about 1 eV too narrow in ionic ones."}, "notes": ["HSE06's band edges were sought on its k-mesh, at points where the ground state's bands lie at or near their edges, and where its own levels pointed to a narrower gap. So a place that symmetry doesn't fix is usually taken from those bands, and is only rough.", "The change that spin–orbit coupling makes to the gap is from HSE06 made self-consistent with it.", "Coordinates of k are in the reciprocal axes of the conventional cell."], "structure": {"cell": {"a": 4.764, "c": 25.508}, "sites": [["Rb", "3a", 0, 0, 0], ["K", "3a", 0, 0, 0.1599], ["Au", "3a", 0, 0, 0.7502], ["I", "3a", 0, 0, 0.5755]], "relaxed_in": "r²SCAN+rVV10", "starting_structure": "a calculated one from the Alexandria database"}, "values": {"band_gap_eV": 3.3, "gap_type": "indirect", "valence_top_at": "near k = (0.33, 0.33, 0.5)", "conduction_bottom_at": "zone-boundary point k = (0, 0.5, 1)", "least_direct_gap_eV": 3.43, "least_direct_gap_at": "zone-boundary point k = (0, 0.5, 1)", "band_gap_with_spin_orbit_eV": 3.25, "least_direct_gap_with_spin_orbit_eV": 3.37}, "ground_state": {"method": "r²SCAN+rVV10", "program": "dft", "energy_above_hull_meV_per_atom": 98, "band_gap_eV": 3.09, "band_gap_with_spin_orbit_eV": 3.03, "magnetic_order": "none"}, "run_times": {"this_property": ["HSE06 single point with band energies, 2 runs (4 atoms): 13 s (32 k-points, bands at 1 k-point) and 13 s (25 k-points, bands at 2 k-points) on 16 vCPUs (Intel Xeon).", "HSE06+SOC single point with band energies (4 atoms, 25 k-points, bands at 2 k-points): 45 s on 16 vCPUs (AMD EPYC).", "Together these used 19 vCPU-minutes."]}}